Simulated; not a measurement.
{"material": "amorphous SiO₂/largely crystalline HfO₂ with an oxide layer of 50% La and 50% Lu", "family": "dipole layers between amorphous silica and largely crystalline hafnia", "design": {"dopant": "La", "codopant": "Lu", "share": 50}, "added_cations_1e14_per_cm2": {"La": 3.63, "Lu": 3.63}, "method": "Learned potentials made this structure. NEP89 quenched the two films, and PET-MAD relaxed them, and then, with every mass set to 25 u, melted the middle of the stack at 5000 K, held it at 3200 K for 4.5 ps, cooled it to 1400 K in 9 ps and then to 100 K, and relaxed it. r²SCAN at 500 eV (PAW, Γ point, dipole correction) then relaxed it for up to 12 steps, towards 0.12 eV/Å. Atoms tagged 0 stayed where the potentials put them, and those tagged 2 moved as one body. The undoped stacks' and crystalline oxides' values were calculated beforehand in the DFT code, with the same PAW files. A threshold shift is the vacuum step of a blank, which is the same stack with a layer of HfO₂, less this stack's.", "check_against_measurements": "This method missed its check: for six elements, differences between mean shifts were 0.32 V off, where 0.25 was allowed and predicting no change gives 0.44. That supports a large change's direction, and not its size. The other quantities are unchecked. No measured shift was compared for Lu.", "limits": "There is no silicon channel, gate metal or fixed charge, and the layer was put at the interface by hand. The potentials have no explicit long-range electrostatics. PET-MAD's energies favour large dipoles more than r²SCAN's do, so it probably exaggerates differences between layers. The slab's free faces can set its gap. The melt's height is fixed by an assumed volume for each oxide, which the added thickness mostly repeats.", "note": "This is one small glass. Its step scatters from glass to glass by 0.6 to 1.2 V, depending on the layer, so only the mean of many is a prediction. A state's shares are as the DFT code divides it among the atoms, and another division would give other shares.", "zero_of_the_shifts": "The blank only adds HfO₂ to HfO₂, which should shift nothing, yet its vacuum step lies 0.26 ± 0.05 V from that of the stack with no layer, for an unknown cause. So the zero of these shifts is unsure by about that much, and those from the blank were mostly more negative than the measured ones.", "threshold_shift_of_all_cells_V": {"mean": -0.413, "standard_error": 0.068, "cells": 128, "mean_from_the_stack_with_no_layer": -0.148}, "r2SCAN": {"vacuum_step_hafnia_less_silica_eV": -2.018, "slab_gap_eV": 3.748, "highest_filled_state_shares": {"O": 0.92, "Si": 0.01, "Hf": 0.02, "Lu": 0.02, "La": 0.02}, "lowest_empty_state_shares": {"O": 0.41, "Si": 0.0, "Hf": 0.59, "Lu": 0.0, "La": 0.0}, "threshold_shift_V": 0.517, "largest_force_left_eV_per_angstrom": 0.11, "dopants": {"La": {"effective_coordination_number": 5.17, "oxygen_bond_angstrom": 2.413, "share_of_its_oxygens_on_Si": 0.73, "share_of_its_oxygens_on_Hf": 0.36}, "Lu": {"effective_coordination_number": 5.03, "oxygen_bond_angstrom": 2.185, "share_of_its_oxygens_on_Si": 0.6, "share_of_its_oxygens_on_Hf": 0.5}}, "Si_O_Si_bridges": 39, "oxygens_on_one_Si": 18, "O_O_bonds": 0}, "structure_from_the_learned_potentials": {"cell_angstrom": [10.5, 10.5, 29.0], "elements": "O Si O O O O Si O O O Si O O O Si O O Si O Si O Si O O O Si O Si Si O Si Si O O O O Si O O O O O Si O O O O O Si Si Si Si O O O O O O O O Si O O Si Si Si O O Si O Si O O Hf O Hf Hf Hf Hf O Hf O Hf Hf O O Hf O Hf O Hf O Hf O O Hf O O O Hf O Hf O O O O O O O O O O Hf O O O O O O O O O O O Hf Hf Hf O Hf O O Hf O O O O Hf O Hf O Hf O O O Lu O O O La Lu O O La Lu Lu O O La O O La O O O", "tags": "01010000100110100100010101110100001000111101111011010101101111101001001111221122122112121211222211111221222112212122211112221221111212111222212111111111111111111111", "positions_angstrom": [[2.121, 7.28, 5.033], [6.42, 8.359, 9.731], [10.264, 1.556, 7.768], [5.559, 10.435, 14.301], [2.691, 8.242, 7.523], [8.355, 8.876, 6.588], [4.831, 10.38, 5.917], [0.05, 10.174, 5.808], [5.814, 0.738, 10.926], [6.27, 8.581, 8.156], [0.687, 0.964, 6.545], [1.633, 9.03, 11.345], [1.454, 2.371, 9.598], [10.127, 7.461, 5.404], [1.658, 7.462, 11.174], [0.096, 8.623, 7.82], [5.405, 4.219, 6.183], [6.01, 5.349, 9.831], [1.073, 3.748, 7.373], [0.381, 2.865, 8.527], [3.674, 9.359, 5.339], [8.318, 3.205, 10.322], [3.021, 3.514, 5.51], [8.438, 6.527, 12.926], [0.8, 4.905, 5.049], [5.591, 6.308, 16.074], [4.589, 5.07, 16.204], [4.074, 0.258, 13.706], [0.868, 6.426, 5.617], [4.814, 5.001, 10.874], [1.425, 3.586, 5.798], [3.498, 0.993, 8.14], [4.831, 1.484, 5.443], [4.603, 10.494, 7.509], [7.535, 9.366, 10.378], [6.742, 6.724, 6.426], [9.913, 8.779, 6.358], [4.023, 2.496, 7.742], [3.473, 0.531, 9.742], [3.477, 4.436, 13.16], [9.394, 9.136, 18.552], [8.274, 3.408, 11.943], [6.857, 8.356, 6.67], [6.698, 6.817, 10.167], [0.861, 8.895, 15.781], [9.617, 3.548, 9.38], [6.961, 6.219, 15.213], [1.055, 6.288, 7.236], [4.163, 5.662, 12.217], [10.002, 6.175, 12.92], [1.317, 7.613, 8.126], [0.376, 7.385, 15.805], [0.813, 2.128, 5.395], [0.255, 6.857, 11.698], [2.126, 0.716, 7.287], [2.913, 6.659, 11.908], [5.774, 3.34, 14.01], [6.137, 9.443, 5.674], [8.143, 1.563, 10.114], [1.63, 7.106, 9.595], [4.518, 10.287, 10.783], [8.026, 0.353, 12.49], [5.425, 6.277, 12.988], [5.452, 5.758, 6.796], [7.417, 0.404, 11.012], [3.242, 7.932, 6.005], [4.287, 6.706, 6.19], [4.976, 8.799, 10.342], [4.372, 2.923, 6.199], [5.309, 5.519, 8.403], [4.218, 3.164, 13.986], [7.103, 4.166, 9.78], [4.355, 10.109, 20.334], [5.988, 6.075, 19.466], [2.594, 3.525, 21.946], [4.345, 4.939, 22.432], [9.149, 2.784, 16.552], [9.49, 3.937, 19.81], [4.344, 10.186, 22.445], [6.099, 6.051, 22.151], [6.165, 9.265, 19.763], [9.593, 3.521, 21.95], [0.844, 4.937, 22.432], [0.909, 5.751, 18.295], [8.554, 3.808, 14.964], [2.594, 0.799, 22.149], [9.869, 7.972, 20.004], [4.343, 8.812, 23.917], [2.89, 8.788, 19.719], [7.84, 3.564, 23.904], [6.542, 0.31, 16.068], [9.905, 1.09, 17.567], [9.595, 2.27, 23.534], [2.594, 8.773, 21.962], [4.341, 3.567, 23.902], [0.845, 10.185, 22.445], [8.107, 1.325, 15.539], [7.591, 4.759, 20.323], [0.401, 1.508, 12.925], [4.242, 3.308, 17.29], [7.42, 7.618, 19.7], [7.846, 4.937, 22.435], [0.844, 6.371, 23.962], [7.842, 10.305, 20.366], [4.345, 1.128, 23.962], [6.091, 3.527, 21.948], [6.092, 8.774, 21.962], [0.94, 4.657, 20.262], [4.683, 4.882, 20.396], [0.845, 1.127, 23.963], [0.847, 3.566, 23.902], [0.21, 6.778, 14.315], [2.595, 7.518, 23.541], [4.323, 2.471, 19.527], [7.85, 6.371, 23.965], [9.594, 0.794, 22.154], [6.096, 0.799, 22.151], [1.323, 7.41, 19.417], [0.396, 2.195, 19.894], [0.697, 9.879, 20.295], [2.506, 2.121, 17.871], [9.596, 6.049, 22.147], [9.592, 8.77, 21.96], [4.344, 6.372, 23.961], [6.153, 3.082, 19.903], [7.843, 10.184, 22.447], [6.095, 2.275, 23.532], [1.715, 6.511, 16.38], [2.293, 3.06, 19.692], [8.167, 2.356, 19.372], [2.869, 9.378, 17.858], [2.595, 2.276, 23.531], [6.514, 9.739, 17.866], [2.593, 6.051, 22.146], [4.864, 7.645, 15.465], [9.8, 6.865, 16.863], [9.614, 0.625, 19.444], [7.845, 1.126, 23.967], [9.596, 7.517, 23.541], [0.845, 8.812, 23.917], [6.096, 7.52, 23.542], [4.619, 7.66, 19.618], [7.84, 8.811, 23.918], [10.106, 4.099, 17.851], [7.968, 7.989, 17.296], [3.786, 1.786, 13.236], [7.601, 9.044, 15.53], [2.582, 4.572, 18.321], [1.489, 0.77, 16.406], [3.026, 8.401, 16.048], [3.882, 10.038, 12.253], [5.435, 1.796, 16.83], [1.399, 4.425, 14.685], [9.021, 2.034, 13.494], [7.25, 4.776, 13.608], [6.177, 6.736, 17.555], [9.63, 6.09, 19.363], [6.747, 8.18, 13.657], [10.448, 4.632, 13.048], [3.309, 3.021, 15.362], [1.055, 0.688, 11.086], [0.282, 2.568, 15.5], [3.064, 10.189, 14.828], [5.975, 4.206, 18.304]]}, "structure_after_r2SCAN": {"cell_angstrom": [10.5, 10.5, 29.0], "elements": "O Si O O O O Si O O O Si O O O Si O O Si O Si O Si O O O Si O Si Si O Si Si O O O O Si O O O O O Si O O O O O Si Si Si Si O O O O O O O O Si O O Si Si Si O O Si O Si O O Hf O Hf Hf Hf Hf O Hf O Hf Hf O O Hf O Hf O Hf O Hf O O Hf O O O Hf O Hf O O O O O O O O O O Hf O O O O O O O O O O O Hf Hf Hf O Hf O O Hf O O O O Hf O Hf O Hf O O O Lu O O O La Lu O O La Lu Lu O O La O O La O O O", "tags": "01010000100110100100010101110100001000111101111011010101101111101001001111221122122112121211222211111221222112212122211112221221111212111222212111111111111111111111", "positions_angstrom": [[2.121, 7.28, 5.033], [6.472, 8.455, 9.731], [10.264, 1.556, 7.768], [5.69, 11.088, 14.259], [2.691, 8.242, 7.523], [8.355, 8.876, 6.588], [4.831, 10.38, 5.917], [0.05, 10.174, 5.808], [5.887, 0.856, 10.885], [6.27, 8.581, 8.156], [0.687, 0.964, 6.545], [1.957, 9.475, 10.982], [1.366, 2.392, 9.696], [10.127, 7.461, 5.404], [1.734, 7.912, 11.083], [0.096, 8.623, 7.82], [5.405, 4.219, 6.183], [6.036, 5.47, 9.817], [1.073, 3.748, 7.373], [0.381, 2.865, 8.527], [3.674, 9.359, 5.339], [8.384, 3.359, 10.286], [3.021, 3.514, 5.51], [8.496, 7.008, 12.883], [0.8, 4.905, 5.049], [5.521, 6.88, 15.947], [4.456, 5.679, 16.102], [4.214, 0.753, 13.654], [0.868, 6.426, 5.617], [4.813, 5.271, 10.867], [1.425, 3.586, 5.798], [3.498, 0.993, 8.14], [4.831, 1.484, 5.443], [4.603, 10.494, 7.509], [7.584, 9.488, 10.343], [6.742, 6.724, 6.426], [9.913, 8.779, 6.358], [4.023, 2.496, 7.742], [3.574, 0.691, 9.749], [3.537, 4.9, 13.102], [9.302, 9.968, 18.573], [8.472, 3.658, 11.887], [6.857, 8.356, 6.67], [6.777, 6.91, 10.12], [0.93, 9.675, 15.716], [9.621, 3.668, 9.273], [6.881, 6.64, 15.109], [1.055, 6.288, 7.236], [4.214, 6.103, 12.131], [10.094, 6.837, 12.932], [1.317, 7.613, 8.126], [0.388, 8.19, 15.786], [0.813, 2.128, 5.395], [0.294, 7.717, 11.799], [2.126, 0.716, 7.287], [2.932, 7.076, 11.882], [5.813, 3.759, 13.868], [6.137, 9.443, 5.674], [8.187, 1.721, 10.125], [1.563, 7.196, 9.638], [4.583, 10.414, 10.772], [8.022, 0.483, 12.48], [5.486, 6.763, 12.836], [5.452, 5.758, 6.796], [7.484, 0.529, 10.966], [3.242, 7.932, 6.005], [4.287, 6.706, 6.19], [5.041, 8.91, 10.396], [4.372, 2.923, 6.199], [5.309, 5.519, 8.403], [4.252, 3.604, 13.866], [7.097, 4.263, 9.823], [4.292, 10.979, 20.307], [5.823, 6.897, 19.362], [2.512, 4.435, 21.911], [4.262, 5.849, 22.397], [9.247, 3.583, 16.452], [9.382, 4.81, 19.767], [4.262, 11.096, 22.41], [6.017, 6.961, 22.117], [6.087, 10.091, 19.742], [9.511, 4.431, 21.915], [0.762, 5.846, 22.397], [0.811, 6.604, 18.274], [8.583, 4.247, 14.732], [2.512, 1.709, 22.114], [9.91, 8.863, 20.006], [4.261, 9.722, 23.882], [2.82, 9.706, 19.656], [7.758, 4.474, 23.87], [6.616, 0.961, 16.049], [9.964, 1.939, 17.529], [9.513, 3.18, 23.499], [2.511, 9.683, 21.927], [4.259, 4.477, 23.868], [0.763, 11.094, 22.41], [8.236, 1.902, 15.588], [7.483, 5.618, 20.273], [0.384, 1.707, 13.373], [4.254, 3.91, 17.247], [7.215, 8.409, 19.636], [7.764, 5.847, 22.4], [0.762, 7.281, 23.928], [7.743, 11.16, 20.337], [4.263, 2.038, 23.927], [6.009, 4.436, 21.913], [6.01, 9.684, 21.927], [0.834, 5.543, 20.213], [4.556, 5.742, 20.358], [0.763, 2.037, 23.929], [0.765, 4.475, 23.868], [0.143, 7.499, 14.364], [2.513, 8.428, 23.506], [4.267, 3.297, 19.511], [7.768, 7.28, 23.931], [9.512, 1.704, 22.119], [6.014, 1.709, 22.117], [1.298, 8.281, 19.361], [0.32, 3.083, 19.844], [0.654, 10.765, 20.263], [2.497, 2.891, 17.829], [9.514, 6.959, 22.113], [9.51, 9.68, 21.926], [4.262, 7.282, 23.926], [6.097, 3.916, 19.893], [7.761, 11.094, 22.412], [6.013, 3.185, 23.498], [1.722, 7.32, 16.382], [2.227, 3.917, 19.613], [8.102, 3.182, 19.393], [2.845, 10.264, 17.802], [2.513, 3.185, 23.496], [6.487, 10.467, 17.835], [2.511, 6.961, 22.112], [4.809, 8.208, 15.288], [9.829, 7.728, 16.888], [9.55, 1.506, 19.378], [7.763, 2.035, 23.932], [9.514, 8.427, 23.506], [0.763, 9.722, 23.882], [6.014, 8.43, 23.508], [4.492, 8.519, 19.508], [7.758, 9.721, 23.884], [9.899, 5.003, 17.812], [7.921, 8.677, 17.394], [3.798, 2.228, 13.058], [7.568, 9.615, 15.554], [2.436, 5.374, 18.239], [1.522, 1.583, 16.156], [3.085, 9.114, 16.094], [4.014, 10.347, 12.309], [5.507, 2.469, 16.804], [1.695, 5.314, 14.72], [8.924, 2.257, 13.486], [7.29, 5.242, 13.454], [6.076, 7.421, 17.416], [9.535, 7.021, 19.35], [6.827, 8.693, 13.629], [10.75, 5.38, 13.039], [3.377, 3.471, 15.256], [1.577, 1.168, 11.569], [0.495, 3.605, 15.64], [3.175, 10.799, 14.786], [5.874, 4.964, 18.265]]}, "run_times": ["melt and quench of 2 cells with the learned potential PET-MAD, 64 runs (164 atoms): 2,017 to 5,329 s each on 4 vCPUs (AMD EPYC, Intel Xeon).", "r²SCAN relaxation, 128 runs (164 atoms): 129 to 757 s each on 16 vCPUs (AMD EPYC, Intel Xeon).", "HSE06 single point, 4 runs (164 atoms): 446 to 732 s each on 16 vCPUs (AMD EPYC, Intel Xeon)."]}